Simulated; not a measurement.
{"formula": "GdOCl", "space_group": "P4/nmm", "property": "electronic permittivity and Born charges", "method": {"name": "HSE06 perturbation theory, with the ions held, on the structure from r²SCAN, in its magnetic order", "program": "dft", "known_error": "In our tests of HSE06 on 15 magnetic insulators, beside four in which it gave no value or didn't finish, the electronic permittivity was typically 6% from the measured one, and no crystal's mean error was much over 10%, except in two compounds of Eu, whose values were 20 and 51% too high."}, "notes": ["The indices and the reflectance, at normal incidence, hold well below the gap and above the vibrations, and the polarisability is by Clausius and Mossotti's relation. A single permittivity is a mean over directions, and the single index and the reflectance follow from the mean electronic permittivity. The principal indices are listed lowest first, and the birefringence is their spread.", "Tensors have x along a and y in the plane of a and b, and a Born tensor is that of the atom at its site's listed position, with a row for each direction of the field.", "The structure's stability wasn't tested in HSE06.", "The remaining notes are on the crystal's structure and ground state.", "The gap in r²SCAN is typically 20 to 30% too narrow, by our tests.", "r²SCAN can choose the wrong magnetic order, or give one to a crystal that really has none."], "structure": {"origin_choice": 2, "cell": {"a": 3.935, "c": 6.759}, "sites": [["Gd", "2c", 0.25, 0.25, 0.1703], ["O", "2a", 0.75, 0.25, 0], ["Cl", "2c", 0.25, 0.25, 0.6303]], "relaxed_in": "r²SCAN", "starting_structure": "a calculated one from the Materials Project"}, "values": {"electronic_permittivity": 3.97, "refractive_index": 1.99, "principal_refractive_indices": [1.952, 2.012, 2.012], "birefringence": 0.06, "reflectance_below_the_gap": 0.11, "electronic_polarisability_Å3_per_formula_unit": 6.22, "electronic_permittivity_tensor": [[4.05, 0, 0], [0, 4.05, 0], [0, 0, 3.81]], "born_charges_e": [{"site": "Gd", "mean": 3.97, "tensor": [[4.2, 0, 0], [0, 4.2, 0], [0, 0, 3.52]]}, {"site": "O", "mean": -2.59, "tensor": [[-2.83, 0, 0], [0, -2.83, 0], [0, 0, -2.11]]}, {"site": "Cl", "mean": -1.38, "tensor": [[-1.37, 0, 0], [0, -1.37, 0], [0, 0, -1.41]]}]}, "ground_state": {"method": "r²SCAN", "program": "dft", "energy_above_hull_meV_per_atom": 0, "magnetic_order": "antiferromagnetic"}, "run_times": {"this_property": ["HSE06 single point (12 atoms, 16 k-points, spin-polarised): 11 s on 16 vCPUs (AMD EPYC).", "HSE06 DFPT permittivity and Born charges with their ground state (12 atoms, 16 k-points, further k-points of its own for the field's response, spin-polarised): 2.5 min on 16 vCPUs (AMD EPYC).", "Together these used 43 vCPU-minutes."]}}